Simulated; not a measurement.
{"formula": "Mg2SiO4", "space_group": "Pnma", "property": "surface energy and band edges", "of": {"face": "(1 1 0)", "termination": "2 O, with SiO at 0.76 Å beneath it as cut"}, "method": {"name": "r²SCAN on a slab, with HSE06 for the band edges that are marked so", "program": "our DFT code", "known_error": "In our tests on ten faces, ionisation energies were on average 0.4 eV off in HSE06 and 0.8 in r²SCAN, and up to 1.1 and 1.7 too low (MgO), and seven faces' affinities 0.3 and 0.4 eV off on average, and up to 0.9 and 1.2; the surface energy is untested."}, "notes": ["The band edges are the crystal's own, and leave out the face's states in the gap.", "The cut isn't flat, but goes round some atoms.", "The cut breaks 21.4 Mg–O (2.05 to 2.13 Å) bonds per nm², for the two new faces together.", "The slab is bare and stoichiometric. A learned potential (PET-OMat) chose its cut and starting positions, from which r²SCAN relaxed it, with its middle held. A reconstruction may have been missed.", "The remaining notes are on the crystal's structure and ground state.", "The gap in r²SCAN is typically 20 to 30% too narrow, by our tests."], "caution": "Some of these results are doubtful; see the notes after them.", "values": {"surface_energy_J_per_m2": 1.97, "ionisation_energy_eV": 8.37, "electron_affinity_eV": 2.71, "ionisation_energy_hse06_eV": 9.17, "electron_affinity_hse06_eV": 2.47, "gap_at_face_eV": 2.02, "filled_surface_states_above_valence_top_eV": 2.14, "empty_surface_states_below_conduction_bottom_eV": 1.5, "tensile_surface_stress_averaged_over_directions_N_per_m": -0.5, "outer_atoms_move_out_from_slab_middle_A": {"O": {"least": -0.6, "greatest": 0.21}}}, "structure": {"cell": {"a": 10.183, "b": 5.974, "c": 4.752}, "sites": [["Mg", "4a", 0, 0, 0], ["Mg", "4c", 0.2233, 0.25, 0.4911], ["Si", "4c", 0.4062, 0.25, 0.9259], ["O", "4c", 0.0535, 0.25, 0.722], ["O", "4c", 0.4084, 0.25, 0.266], ["O", "8d", 0.163, 0.5326, 0.2765]], "relaxed_in": "r²SCAN", "starting_structure": "a measured one from the Crystallography Open Database", "slab": {"atoms": 84, "thickness_A": 15.5, "surface_cell": {"a": 4.75, "b": 11.81, "gamma": 90.0}}}, "ground_state": {"method": "r²SCAN", "program": "our DFT code", "energy_above_hull_meV_per_atom": 0, "magnetic_order": "none"}, "notes_on_the_results": {"notes": ["Relaxing moves O atoms by up to 1.0 Å, so the values are of a face that has rearranged, and may no longer end as it was cut.", "The gap at the face isn't converged with thickness: a thinner slab's is at most 1.52 eV.", "The remaining notes are on the crystal's structure and ground state.", "Only estimates put some other structures of this formula higher, so one may still be lower. They rest partly on a stored DFT result in ABINIT's r²SCAN, shifted by a fit to the scale of our DFT code's r²SCAN, and partly on structures that a learned potential relaxed, and DFT didn't."]}, "run_times": {"this_property": ["The learned potential PET-OMat, first guess at the structure, which DFT may not use (28 atoms): 10 s on 4 vCPUs (AMD EPYC).", "The learned potential PET-OMat, screening and relaxations of candidate slabs, 4 runs: from 3.1 min (at most 128 atoms, 1 face) to 12 min (at most 128 atoms, 12 faces) on 16 vCPUs (AMD EPYC), summing to 25 min.", "Our DFT code, r²SCAN relaxation in a fixed cell, 6 runs (cell with vacuum): from 21 s (28 atoms, 12 k-points, 5 steps) to 10 min (84 atoms, 8 k-points, 7 steps) on 16 vCPUs, summing to 25 min.", "Our DFT code, r²SCAN single point, 5 runs (28 atoms): from 14 s (9 k-points, cell with vacuum) to 32 s (20 k-points, cell with vacuum) on 4 vCPUs, summing to 1.9 min.", "Our DFT code, r²SCAN single point, 7 runs (cell with vacuum): from 16 s (56 atoms, 6 k-points) to 94 s (84 atoms, 10 k-points) on 16 vCPUs (AMD EPYC), summing to 5.6 min.", "Our DFT code, r²SCAN single point with band energies, 3 runs (cell with vacuum): from 2.4 min to 3.8 min (both of those: 84 atoms, 10 k-points, bands at 18 k-points) on 16 vCPUs (AMD EPYC), summing to 8.8 min.", "Our DFT code, r²SCAN single point with band energies, 2 runs (28 atoms, bands at 1 k-point): 17 s (16 k-points) and 25 s (30 k-points) on 4 vCPUs (Intel Xeon).", "Our DFT code, HSE06 single point, 4 runs: from 51 s (28 atoms, 9 k-points, cell with vacuum) to 16 min (56 atoms, 6 k-points, cell with vacuum) on 16 vCPUs, summing to 32 min.", "Together these used 26 vCPU-hours.", "These runs were for 3 cuts of its faces together."]}}